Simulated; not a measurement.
{"formula": "NaSrScCl6", "space_group": "P-31c", "property": "Bader charges", "method": {"name": "r²SCAN+rVV10, with Bader's analysis of the density", "program": "our DFT code", "known_error": "In our tests on over 100 crystals, our DFT code's and VASP's mean charges of an element differed by 0.01 e in the median, and by about 0.3 e at most, in perchlorates, where our DFT code's match a calculation with all the electrons."}, "notes": ["A Bader charge is not an oxidation state: in a salt it's usually smaller, and in an alloy it also counts how the atoms share the space.", "Our own script averages the atoms' charges, and gives any maximum of the density on a bond between two like atoms of a non-metal or metalloid to those atoms.", "The remaining notes are on the crystal's structure and ground state.", "The gap of a halide in r²SCAN+rVV10 is typically 25 to 35% too narrow, by our tests."], "values": {"mean_charges_e": {"Na": 0.9, "Sr": 1.63, "Sc": 2.02, "Cl": -0.76}, "mean_basin_volumes_Å3": {"Na": 9.7, "Sr": 18.9, "Sc": 9.6, "Cl": 33.6}}, "structure": {"cell": {"a": 6.937, "c": 11.582}, "sites": [["Na", "2b", 0, 0, 0], ["Sr", "2c", "1/3", "2/3", 0.25], ["Sc", "2d", "2/3", "1/3", 0.25], ["Cl", "12i", 0.0425, 0.3685, 0.6264]], "relaxed_in": "r²SCAN+rVV10", "starting_structure": "a calculated one from the Alexandria database"}, "ground_state": {"method": "r²SCAN+rVV10", "program": "our DFT code", "energy_above_hull_meV_per_atom": 32, "magnetic_order": "none"}, "run_times": {"this_property": ["Our DFT code, r²SCAN+rVV10 single point with Bader charges (18 atoms, 81 k-points): 25 s on 4 vCPUs (Intel Xeon)."]}}